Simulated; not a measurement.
{"formula": "AgSe", "space_group": "P-1", "property": "effective masses", "method": {"name": "r²SCAN without spin–orbit coupling or phonons, as the bare bands' conductivity masses, averaged over each edge's carriers at 300 K", "program": "The DFT code and BoltzTraP2 26.3.1", "known_error": "Our tests don't cover masses that fail their checks, or that are from a gap under 0.1 eV."}, "notes": ["Carrier masses, by BoltzTraP2 on the DFT code's bands in r²SCAN without spin–orbit coupling, whose gap is 0.15 eV. They are averaged over the carriers in all of a band edge's valleys at 300 K, with one relaxation time. Below, k is in the reciprocal axes of the conventional cell. The figures in these notes are only a guide, and aren't given as values.", "The remaining notes are on the crystal's structure and ground state.", "r²SCAN puts Cu's and Ag's filled d levels too high, so such a compound's gap is typically 0.6 to 1.1 eV too narrow, and can close."], "caution": "Some of these results are doubtful; see the notes after them.", "structure": {"cell": {"a": 4.363, "b": 5.879, "c": 7.733, "alpha": 98.41, "beta": 88.75, "gamma": 107.86}, "sites": [["Ag", "2i", 0.0339, 0.244, 0.4564], ["Ag", "2i", 0.1813, 0.8921, 0.1848], ["Se", "2i", 0.2824, 0.763, 0.8189], ["Se", "2i", 0.3792, 0.3736, 0.7356]], "relaxed_in": "r²SCAN", "starting_structure": "a calculated one from the Alexandria database"}, "values": {"electron_mass_mₑ": null, "hole_mass_mₑ": null}, "ground_state": {"method": "r²SCAN", "program": "dft", "energy_above_hull_meV_per_atom": 51, "magnetic_order": "none"}, "notes_on_the_results": {"notes": ["Electrons, whose edge lies at a point near k = (−0.22, 0.54, 0.12): 0.13 mₑ at 4° from b, 0.34 at 22° from [111] and 1.36 at 21° from [10−1], with a harmonic mean of 0.27. Their band comes within 0.02 eV of that edge at a point near k = (−0.37, 0.53, 0.34). Their density-of-states mass, with all bands and valleys, is 0.75 mₑ. At the edge's own wavevector, the next band lies 0.73 eV higher. Among the states within 0.1 eV of the edge, that vertical distance falls to about 0.24 eV.", "Holes, whose edge lies at a point near k = (0.12, 0.13, −0.38): 0.47 mₑ at 12° from the normal to the ac plane, 0.64 at 18° from a and 1.50 at 17° from c, with a harmonic mean of 0.69. Their density-of-states mass, with all bands and valleys, is 1.64 mₑ. At the edge's own wavevector, the next band lies 0.32 eV lower. Among the states within 0.1 eV of the edge, that vertical distance falls to about 0.15 eV.", "The interpolation failed our checks on a uniform k-mesh of 320 points, so these masses are from one of 2,280, with any finer points near the band edges.", "These masses aren't settled, since they fail our usual checks: an interpolated band edge lies 21 meV from the calculated one.", "The remaining notes are on the crystal's structure and ground state.", "Another structure of this formula, one built by analogy with a form of AgTe, in space group Pnma, lies 17 meV per atom below the crystal."]}, "run_times": {"this_property": ["r²SCAN single point with band energies, 25 runs (8 atoms, 120 k-points): from 8 s (bands at 164 k-points) to 46 s (bands at 1,141 k-points) on 16 vCPUs, summing to 8.8 min.", "r²SCAN single point with band energies, 3 runs (8 atoms, 120 k-points, bands at 2 k-points): 23 to 30 s each on 4 vCPUs (Intel Xeon), summing to 76 s.", "BoltzTraP2, band interpolation and Boltzmann transport (8 atoms, 4 bands, 672 irreducible k-points): 19 s on 4 vCPUs (AMD EPYC).", "BoltzTraP2, band interpolation and Boltzmann transport, 2 runs (8 atoms, 4 bands): 79 s (1,910 irreducible k-points) and 5.2 min (5,413 irreducible k-points) on 32 vCPUs.", "Together these used 5.9 vCPU-hours."]}}